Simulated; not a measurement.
{"formula": "AcPuN2Br", "space_group": "P2_1/m", "property": "band gap", "method": {"name": "HSE06, without phonons or spin–orbit coupling", "program": "dft", "known_error": "We have no test on such magnets, and in our tests on four magnetic dioxides of actinides HSE06 missed the measured gap by 0.3 eV on average."}, "notes": ["Whether the gap is direct is judged in the zone of the magnetic cell, which is twice as large as the crystal's primitive cell and folds its bands.", "HSE06 with spin–orbit coupling isn't set up here for magnets.", "Spin–orbit coupling, which is left out, splits a partly filled f shell, and may change this gap markedly.", "The remaining notes are on the crystal's structure and ground state.", "A partly filled 5f shell has several states in r²SCAN, and a calculation can end in one that is up to 0.1 eV per atom above the lowest, with another gap and another ranking of the magnetic orders.", "r²SCAN puts the filled 5f levels of plutonium too high and the empty ones too low, so the real gap may be much wider than r²SCAN's, as it was by 1.5 to 2 eV in our tests of three dioxides.", "r²SCAN can choose the wrong magnetic order, or give one to a crystal that really has none."], "caution": "The crystal's structure or ground state is in some doubt; see the notes after the results.", "structure": {"cell": {"a": 7.606, "b": 4.279, "c": 8.014, "beta": 110.73}, "sites": [["Ac", "2e", 0.1717, 0.25, 0.4315], ["Pu", "2e", 0.1418, 0.25, 0.9297], ["N", "2e", 0.0002, 0.25, 0.6468], ["N", "2e", 0.9498, 0.25, 0.0817], ["Br", "2e", 0.5257, 0.25, 0.2624]], "relaxed_in": "r²SCAN", "starting_structure": "a calculated one from the Alexandria database"}, "values": {"band_gap_eV": 1.89, "gap_type": "direct", "least_direct_gap_eV": 1.89, "band_gap_with_spin_orbit_eV": null}, "ground_state": {"method": "r²SCAN", "program": "dft", "energy_above_hull_meV_per_atom": 9, "band_gap_eV": 0.72, "band_gap_with_spin_orbit_eV": 0.61, "magnetic_order": "antiferromagnetic", "kind_of_order_is_decided_in_this_method": false}, "notes_on_the_results": {"notes": ["The remaining notes are on the crystal's structure and ground state.", "The ground state's moments on plutonium are the spins alone, without the orbital moments that spin–orbit coupling brings. The real moments on plutonium, and their order, may be quite different, or they may vanish.", "The magnetic order is undecided, since the lowest states are too close to rank with confidence."]}, "run_times": {"this_property": ["HSE06 single point with band energies (20 atoms, 8 k-points, bands at 6 k-points, spin-polarised): 7.7 min on 32 vCPUs (Intel Xeon).", "PBEsol+U single point, 2 runs (20 atoms, 6 k-points, spin-polarised): 21 s to 3.0 min each on 4 vCPUs (Intel Xeon).", "PBEsol+U search for the lowest filling of the orbitals (20 atoms, 6 k-points, spin-polarised, light settings): 1.7 min on 4 vCPUs (Intel Xeon).", "HSE06 single point, with its SCF unconverged (20 atoms, 8 k-points, spin-polarised): 3.4 min on 16 vCPUs (Intel Xeon).", "HSE06 single point (20 atoms, 8 k-points, spin-polarised): 8.6 min on 16 vCPUs (Intel Xeon).", "Together these used 7.6 vCPU-hours."]}}